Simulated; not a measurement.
{"formula": "Sr2Au3GaGe4", "space_group": "P-4m2", "property": "relaxed structure and formation energy", "method": {"name": "r²SCAN", "program": "our DFT code", "known_error": "On alloys and other crystals with few anions or none in our tests, it missed measured formation enthalpies by 0.05 eV per atom and volumes by 1.5% on average. Its competing phases and elements may have used any of our builds. Put on one zero, their energies agreed within 0.13 meV per atom in nine of ten, but about one magnetic run in fifty ended in another state."}, "notes": ["A learned potential took the relaxation's first steps, and DFT finished it. No distortion of lower symmetry was looked for, except any that an order of spins or orbitals brings, so the crystal may be unstable against one.", "The values with spin–orbit coupling rest on a further run, with no atom moved. All the others leave it out. In our tests on six compounds, our DFT code and VASP differed by 0.01 eV per atom on average in the coupling's effect on the formation energy.", "The hull is built from a list of measured and predicted phases of these elements, in the same method. Most of those were relaxed by a learned potential and then loosely by DFT, which in a few left the potential's cell as it was.", "In our tests the cohesive energies of 22 transition metals missed by 0.4 eV per atom on average, and a compound carries its elements' errors in proportion.", "The states at the Fermi level are averaged over about 0.1 eV.", "A label such as Au1 counts that element's sites, in the structure's order.", "The formation energy is relative to fcc Sr (ferromagnetic in r²SCAN, unlike the real metal; the moments lower that metal by about 8 meV per Sr atom), fcc Au, α-Ga and diamond Ge.", "Our list of phases has no other structure of this formula, so none was compared."], "structure": {"cell": {"a": 4.433, "c": 10.899}, "sites": [["Sr", "2g", 0, 0.5, 0.251], ["Au", "1a", 0, 0, 0], ["Au", "2g", 0, 0.5, 0.6327], ["Ga", "1b", 0.5, 0.5, 0], ["Ge", "1c", 0.5, 0.5, 0.5], ["Ge", "1d", 0, 0, 0.5], ["Ge", "2g", 0, 0.5, 0.8653]], "relaxed_in": "r²SCAN", "before_relaxation": {"source": "a calculated one from the Alexandria database", "space_group": "P-4m2", "cell": {"a": 4.488, "c": 11.006}, "sites": [["Sr", "2g", 0, 0.5, 0.2488], ["Au", "1a", 0, 0, 0], ["Au", "2g", 0, 0.5, 0.6341], ["Ga", "1b", 0.5, 0.5, 0], ["Ge", "1c", 0.5, 0.5, 0.5], ["Ge", "1d", 0, 0, 0.5], ["Ge", "2g", 0, 0.5, 0.8661]]}}, "values": {"formation_energy_eV_per_atom": -0.497, "energy_above_hull_meV_per_atom": 27, "cohesive_energy_eV_per_atom": 3.72, "band_gap_eV": 0.0, "states_at_fermi_level_per_eV_per_atom": 0.25, "unenhanced_sommerfeld_coefficient_mJ_per_K2_per_mol_of_atoms": 0.58, "density_g_per_cm3": 8.73, "volume_Å3_per_atom": 21.42, "magnetic_order": "none", "formation_energy_with_spin_orbit_eV_per_atom": -0.512, "band_gap_with_spin_orbit_eV": 0.0, "states_at_fermi_level_with_spin_orbit_per_eV_per_atom": 0.24, "dimensions_of_bonding": 3, "is_polar": false, "nearest_neighbours_Å": {"Au–Ge": 2.54, "Ga–Ge": 2.66, "Sr–Ge": 3.38}, "neighbours": {"Sr": "8 Ge (4 at 3.38 and 4 at 3.50 Å), 6 Au (4 at 3.38 and 2 at 3.52 Å) and 2 Ga at 3.52 Å [1 more Ge at 4.20 Å]", "Au1": "4 Ge at 2.66 Å, 4 Ga at 3.13 Å and 4 Sr at 3.52 Å", "Au2": "5 Ge (1 at 2.54 and 4 at 2.65 Å) and 4 Sr at 3.38 Å", "Ga": "4 Ge at 2.66 Å, 4 Au at 3.13 Å and 4 Sr at 3.52 Å", "Ge1 and Ge2": "4 Au at 2.65 Å, 4 Ge at 3.13 Å and 4 Sr at 3.50 Å [distorted cuboctahedron]", "Ge3": "3 Au (1 at 2.54 and 2 at 2.66 Å), 2 Ga at 2.66 Å and 4 Sr at 3.38 Å"}, "lowest_mixture_of_other_formulas": [{"formula": "SrAu2GaGe", "space_group": "P4/nmm", "share_of_atoms": 0.5, "formation_energy_eV_per_atom": -0.587, "structure_is_from": "OQMD"}, {"formula": "Sr2AuGe3", "space_group": "Fmmm", "share_of_atoms": 0.2, "formation_energy_eV_per_atom": -0.722, "structure_is_from": "OQMD"}, {"formula": "SrAu2Ge2", "space_group": "I4/mmm", "share_of_atoms": 0.167, "formation_energy_eV_per_atom": -0.514, "structure_is_from": "the Materials Project"}, {"formula": "Ge", "share_of_atoms": 0.133}], "energy_above_that_mixture_meV_per_atom": 27}, "notes_on_the_results": {"notes": ["No lower state came from starting with parallel spins."]}, "run_times": {"relaxation_and_ground_state": ["The learned potential PET-MAD, first guess at the structure, which DFT may not use (10 atoms): 24 s on 4 vCPUs (AMD EPYC).", "Our DFT code, r²SCAN single point, 5 runs (10 atoms): from 13 s (144 k-points, light settings) to 30 s (384 k-points) on 4 vCPUs (AMD EPYC), summing to 1.7 min.", "Our DFT code, r²SCAN relaxation (10 atoms, 196 k-points, 5 steps): 12 s on 16 vCPUs (AMD EPYC).", "Our DFT code, r²SCAN single point with band energies (10 atoms, 200 k-points, bands at 121 k-points): 12 s on 16 vCPUs (AMD EPYC).", "Our DFT code, r²SCAN single point with density of states (10 atoms, 147 k-points, 1,176-point k-mesh for the density of states): 11 s on 16 vCPUs (AMD EPYC).", "Our DFT code, r²SCAN+SOC single point with density of states (10 atoms, 147 k-points, 1,176-point k-mesh for the density of states): 52 s on 16 vCPUs (AMD EPYC).", "Together these used 32 vCPU-minutes."]}}